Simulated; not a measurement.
{"formula": "InSb2Te4", "space_group": "R-3m", "property": "electron–phonon coupling and superconductivity", "method": {"name": "Harmonic phonons and their coupling to the electrons by linear response in r²SCAN, without spin–orbit coupling, and then the isotropic Eliashberg equations, with an assumed μ* of 0.13, the conventional value (arXiv:cond-mat/9604124), which we take at the phonons' root mean square energy", "program": "dft", "known_error": "In our tests on 39 superconductors it gave 0.3 to 5.5 times the measured transition temperature, and typically 1.3 times, on 20 its λ was typically 1.5 times the value inferred from experiment, and a few metals that hardly superconduct, or don't, got transitions of up to 12 K."}, "notes": ["The mesh of phonons stands for a supercell 23 Å wide. The electrons' smearing of 0.4 eV, with which the phonons were calculated, can hide a weak charge-density wave. For the sums over the Fermi surface, the phonons and their coupling were interpolated onto a much denser mesh.", "Our own script gets the gap at 0 K, which is Δ and not 2Δ, from the isotropic transition by Mitrović's fit, the coherence length from that gap, and the penetration depth from λ and the plasma energy, as means over directions for a crystal without defects."], "caution": "Some of these results are doubtful; see the notes after them.", "structure": {"cell": {"a": 4.291, "c": 41.81}, "sites": [["In", "3a", 0, 0, 0], ["Sb", "6c", 0, 0, 0.4243], ["Te", "6c", 0, 0, 0.1317], ["Te", "6c", 0, 0, 0.2898]], "relaxed_in": "r²SCAN+rVV10", "starting_structure": "a calculated one from the Alexandria database"}, "values": {"electron_phonon_coupling_lambda": 1.33, "lambda_by_the_element_that_moves": {"In": 0.15, "Sb": 0.43, "Te": 0.75}, "three_lowest_branches_share_of_lambda_percent": 37, "most_strongly_coupled_share_of_the_zone_that_gives_half_of_lambda_percent": 32, "superconducting_temperature_K": 6.4, "superconducting_temperature_at_other_mu_star_K": {"0.10": 7.4, "0.16": 5.5}, "superconducting_temperature_anisotropic_K": 6.5, "superconducting_temperature_by_mcmillans_formula_K": 6.2, "superconducting_temperature_by_allen_and_dynes_formula_K": 6.7, "superconducting_gap_meV": 1.2, "gap_spread_percent": 18, "london_penetration_depth_nm": 120, "coherence_length_nm": 34, "sommerfeld_coefficient_with_phonon_enhancement_mJ_per_K2_per_mol_of_formula_units": 16, "states_of_both_spins_at_fermi_level_per_eV_per_atom": 0.42, "plasma_energy_eV": 2.5, "root_mean_square_fermi_speed_1e6_m_per_s": 0.44, "coupling_weighted_logarithmic_mean_phonon_energy_meV": 5.8, "coupling_weighted_root_mean_square_phonon_energy_meV": 7.2, "lambda_times_mean_square_phonon_energy_meV2": 68, "phonon_energy_below_which_half_of_lambda_lies_meV": 6.3, "highest_phonon_energy_meV": 20}, "ground_state": {"method": "r²SCAN+rVV10", "program": "dft", "energy_above_hull_meV_per_atom": 37, "magnetic_order": "none"}, "notes_on_the_results": {"notes": ["The values aren't for the structure given, but for the one to which it relaxes again in r²SCAN without dispersion forces, where its volume is 3.5% larger and its atoms move by up to 0.11 Å.", "The anisotropic transition temperature is from equations that let the gap vary over the Fermi surface, and follow the density of states away from the Fermi level. At a quarter of that temperature, the middle 90% of the states at the Fermi level have gaps of 1.07 to 1.29 meV, a spread of 18% of their mean.", "With an eighth of the points on the mesh for the Fermi surface, λ comes out 1% higher, and the transition within 0.1 K. The full mesh's density of states is within 3% of the converged one. There were 2 runs, in which the phonons' mesh, the k-points and the Fermi surface's mesh stood for supercells of the following widths. At 17, 35 and 104 Å, the softest phonons depended much on their interpolation, and λ was 1.32. The run at 23, 45 and 135 Å gave this result. Since another run had very soft or imaginary phonons, the crystal may be nearly unstable, and the result is rougher than usual. At q = (0, 0, 1.5) and q = (0.5, 0, 0.5) in the reciprocal axes of the cell that is given, where a distortion would double the primitive cell, the phonons are merely interpolated, so an instability there could be missed.", "Its λ is over 1.3, and one so large is often overstated. In our test, three compounds with one got about two to four times the λ that measurements give."]}, "run_times": {"this_property": ["r²SCAN single point (7 atoms, 49 k-points): 5 s on 4 vCPUs (Intel Xeon).", "r²SCAN relaxation (7 atoms, 196 k-points, 6 steps): 20 s on 4 vCPUs (Intel Xeon).", "r²SCAN relaxation (7 atoms, 432 k-points, 5 steps): 14 s on 16 vCPUs (Intel Xeon).", "r²SCAN DFPT electron–phonon coupling with its ground state, Boltzmann resistivity and Eliashberg equations, 2 runs (7 atoms): 14 min (128 k-points, 16-point q-mesh, 3,456-point fine k- and q-mesh) and 25 min (392 k-points, 49-point q-mesh, 10,584-point fine k- and q-mesh) on 60 vCPUs (AMD EPYC).", "Together these used 39 vCPU-hours."]}}